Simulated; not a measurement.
{"formula": "BaPdAg2In4", "space_group": "R-3m", "property": "optical response and colour of a metal", "method": {"name": "r²SCAN", "program": "dft", "known_error": "In our tests on 21 metals, its reflectance near 633 nm missed the measured one by 4 percentage points in the median, but by 19 to 28 in copper, TiN and AuAl₂, and in an earlier test by 38 in VN."}, "notes": ["The spectrum is that of independent particles, without local fields or spin–orbit coupling. The free electrons' damping isn't calculated, but taken as 0.1 eV. The transitions between bands are smeared by 0.1 eV, and their lifetimes, which would smooth peaks and dips, are left out.", "A reflectance is a flat surface's at normal incidence, and the colour is that of its mirror reflection in daylight. They and ε are means over polarisations. The film is free-standing and has that mean ε, and the sunlight is AM1.5G. The sphere is far smaller than the wavelength, and a value for a range is a mean over photon energy. The dip is the lowest clear local minimum from 390 to 750 nm, and its place is only rough.", "r²SCAN puts the filled d bands of Ag too high, so any transitions from them begin too low, in a true metal by some tenths of an eV.", "The lowest plasmon is taken as the first energy at which ε₁ rises through zero with an ε₂ under 2, or under 5 if that zero is sharp. The strongest peak of energy loss can lie far higher. Over 8 eV ε₁ often grazes zero, so the plasmon can be many eV wide, and another zero could have counted. Its energy hasn't been tested against measurement."], "values": {"unscreened_plasma_energy_of_free_electrons_eV": 4.99, "least_unscreened_plasma_energy_over_polarisations_eV": 1.98, "polarisation_of_plasmon_and_onset": "across c", "lowest_plasmon_eV": 10.35, "interband_onset_eV": null, "reflectance_percent": {"450 nm": 55, "550 nm": 59, "633 nm": 61, "650 nm": 60}, "permittivity_at_633_nm": {"ε1": -3.9, "ε2": 21}, "dip_in_reflectance": {"wavelength_nm": 720, "reflectance_percent": 58}, "interband_ε2": {"0.5 eV": 54, "0.75 eV": 36, "1 eV": 25, "1.25 eV": 17, "1.5 eV": 16, "2 eV": 21, "3 eV": 12, "5 eV": 4.4}, "plasmonic_quality_−ε1/ε2_at_633_nm": 0.18, "colour_CIELAB": {"L*": 81, "a*": 1, "b*": 4, "C*": 4}, "sunlight_absorbed_by_an_opaque_piece_percent": 36, "daylight_through_a_10_nm_film_percent": 26, "width_of_hyperbolic_range_eV": 0.0, "absorption_of_a_small_sphere_in_water_um2_per_um3": {"400 to 700 nm": 18, "700 to 1350 nm": 5.1}, "mean_interband_ε2_from_800_to_2500_nm": 28}, "structure": {"cell": {"a": 4.68, "c": 31.211}, "sites": [["Ba", "3a", 0, 0, 0], ["Pd", "3b", 0, 0, 0.5], ["Ag", "6c", 0, 0, 0.2326], ["In", "6c", 0, 0, 0.1348], ["In", "6c", 0, 0, 0.4078]], "relaxed_in": "r²SCAN", "starting_structure": "a calculated one from the Alexandria database"}, "ground_state": {"method": "r²SCAN", "program": "dft", "energy_above_hull_meV_per_atom": 86, "magnetic_order": "none"}, "notes_on_the_results": {"notes": ["The free electrons' plasma energy is 4.99 eV (6.0 across c and 2.0 along c). The plasmon is given for light polarised across c, where the crystal conducts best. With the transitions between bands, the lowest plasmon lies at 10.35 eV, where that polarisation's ε₁ rises through zero and ε₂, with the free electrons' part, is 0.90.", "Up to 8 eV, the mean ε₂ of the transitions between bands has a local peak of 21 at 1.9 eV. For light polarised across c, the ε₂ of the transitions between bands is already over 1 at 0.3 eV, the lowest energy that is looked at, so no onset is given. A clear window, in which it stays under 1 just above the plasmon, is looked for only where the plasmon lies under 5 eV.", "At 633 nm, by axis, ε is −8.3 + 17i across c and 4.9 + 30i along c. Depending on the polarisation, it reflects 62% across c and 58% along c, a contrast of 5 points by the unrounded values.", "The absorption of a small sphere of it in water has no strong, clear peak between 0.5 and 5 eV, but rises to 120 μm² per μm³ by 5 eV. The sphere's plasmon needs ε₁ near −3.5 and a small ε₂.", "From 0.3 eV, the lowest energy that is looked at, to 2.04 eV, ε₁ is negative for one polarisation and positive for another, and that is the widest of several such stretches. But to count as hyperbolic it has to be larger in size than ε₂ in both, and no such range is 0.05 eV wide. Within that stretch it comes nearest at 0.52 eV, where ε is −120 + 92i across c and 27 + 28i along c."]}, "run_times": {"this_property": ["r²SCAN single point with independent-particle optics (8 atoms, 392 k-points, 127 bands, k·p interpolation between the k-points): 87 s on 4 vCPUs (AMD EPYC)."]}}